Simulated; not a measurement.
{"formula": "Cr3CAs", "space_group": "Cmcm", "property": "magnetocrystalline anisotropy and orbital moments", "method": {"name": "r²SCAN with spin–orbit coupling, in the projected form, by second variation, summed by tetrahedra, without the spins' canting", "program": "dft", "known_error": "On 20 ferromagnetic metals in our tests, given their measured structures and orders, it had the measured easy direction for 16 and the anisotropy constant within a factor of two for 10, but another order can reverse its sign. r²SCAN has no unique form for spins that can tilt. On 60 random magnets with small cells, in the DFT code but with smearing, older PAW data and coarser k-meshes, the spin–orbit part in its multicollinear form, which we trust less, differed from the projected form's by a median of 21%, and had the other sign for 6."}, "notes": ["The anisotropy field is 2K/M, the magnetic hardness is √(K/μ₀M²), and the bound on the energy product is for a coercivity as large as that field.", "The anisotropy is for 0 K, and includes the dipolar energy. We haven't tested the orbital moments against measurements.", "The remaining notes are on the crystal's structure and ground state.", "r²SCAN puts the magnetic metals Cr, Fe and Co too low in energy beside many of their compounds, so one that has been made can seem unstable, most of all where that element is among its competing phases.", "r²SCAN can give a metal moments that are too large, or that the real one lacks, and can choose the wrong order.", "r²SCAN's large moments on Cr made several metals' volumes over 5% too large in our tests."], "caution": "The crystal's structure or ground state is in some doubt; see the notes after the results.", "structure": {"cell": {"a": 3.228, "b": 10.407, "c": 7.49}, "sites": [["Cr", "4c", 0, 0.0579, 0.25], ["Cr", "8f", 0, 0.3804, 0.0621], ["C", "4a", 0, 0, 0], ["As", "4c", 0, 0.7413, 0.25]], "relaxed_in": "r²SCAN", "starting_structure": "a calculated one from the Materials Project"}, "values": {"anisotropy_constant_MJ_per_m3": 0.17, "anisotropy_energy_meV_per_magnetic_atom": 0.023, "easy_axis": "a", "hard_axis": "b", "direction_is_clear_of_the_k_point_error": true, "anisotropy_field_T": 0.79, "magnetic_hardness_parameter": 0.84, "bound_on_the_energy_product_kJ_per_m3": 61, "spin_magnetisation_T": 0.55, "orbital_moments_μB": {"spins along a": {"Cr1": -0.011, "Cr2": -0.008}, "spins along c": {"Cr1": -0.008, "Cr2": -0.011}}}, "ground_state": {"method": "r²SCAN", "program": "dft", "energy_above_hull_meV_per_atom": 57, "magnetic_order": "ferrimagnetic"}, "notes_on_the_results": {"notes": ["In the calculated order, spins are opposed in all of the Cr2–Cr2 pairs at 2.66 Å and in all at 2.82 Å. An element's sites are numbered as they come in the structure. The real crystal's pattern can be another.", "Spin–orbit coupling is added to the collinear state by second variation. In r²SCAN the spin moments within atomic spheres are Cr1 2.11; Cr2 2.53 and −2.12; C −0.14; As −0.05 μB.", "The easiest direction is a. Spins along c cost 0.0227 meV per magnetic atom more, and along b, the hardest, 0.0355. The barrier between the first two is K = 0.173 MJ/m³, to within about 0.034 from the k-points and how they are summed.", "In meV per magnetic atom, the energy along c less that along a is made of −0.0122 from spin–orbit coupling in second variation with smearing, −0.0007 from removing the smearing and +0.0356 from the dipolar fields between the atoms (without a sample's shape). Half the change in each element's spin–orbit energy is Cr −0.0272, C −0.0001, As +0.0152. That splits what two elements cause together equally between them, and would add up to the first part if second order were exact.", "Orbital moments are means over a site's atoms, projected on orthogonalised (Löwdin) atomic orbitals, in second variation, and positive where parallel to the atom's spin.", "The dipolar part is summed over the spin density of the run without spin–orbit coupling. It leaves out each atom's field on itself, taking an atom to be all the points that lie nearest to it. With touching spheres as the atoms, it would be +0.0358 meV per magnetic atom, in place of +0.0356.", "In its projected form, r²SCAN sees the spin density only along the direction that is being tested, so a tilt of the spins away from that direction has no exchange field. Symmetry lets the spins cant when they lie along some of these directions. The projected form leaves out the energy of that canting, which can exceed the whole anisotropy, and reverse its sign.", "The finest k-mesh has 2,592 points. The directions' energies are summed on it by tetrahedra, which have no smearing but converge more slowly with the k-mesh. The density, the spin and orbital moments and the elements' shares have a Gaussian smearing of 0.1 eV. The PAW data and the cutoff, of 528 eV, are the defaults of the DFT code.", "The remaining notes are on the crystal's structure and ground state.", "In its magnetic order, a distortion shifts atoms by up to 0.03 Å, which is averaged out in the structure that is given."]}, "run_times": {"this_property": ["r²SCAN single point (10 atoms, 324 k-points, spin-polarised): 2.2 min on 4 vCPUs (Intel Xeon).", "NumPy and SciPy, dipolar sum over the spin density: 13 s on 4 vCPUs (Intel Xeon).", "r²SCAN single point with force-theorem magnetic anisotropy, continued from the converged state (10 atoms, 324 k-points, 2,592-point k-mesh for the non-self-consistent bands, spin-polarised): 15 min on 4 vCPUs (Intel Xeon).", "Together these used 70 vCPU-minutes."]}}